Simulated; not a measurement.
{"material": "Fd-3m MgAl₂O₄(100) on Pm-3m RuAl(100)", "what": "A dielectric film's permittivity, and the inverse capacitance of its ideal interface, calculated in r²SCAN+rVV10", "check_against_measurements": "The interface capacitance from this method failed its check against measurements, so it is only an ideal, abrupt interface's and shouldn't be taken for a real device's. On six measured capacitors it did worse than guessing, being about 60 m²/F too low for two of amorphous Al₂O₃, for which sapphire stood in, and from 7 too low to 9 too high for the others. The permittivities were far better than guessing, but also missed the bars that were set beforehand: the static one through a few crystals with soft modes, and the electronic one narrowly.", "cell": {"method": "Both lattices are from r²SCAN+rVV10 in VASP, and the electrode is strained to fit the film. This is the pair's smallest fit, whose faces needn't be those that would grow. The learned potential PET-MAD, with D3's dispersion, relaxed 32 placings and chose the endings and how the two lie. r²SCAN+rVV10 in our DFT code then relaxed the stack to 0.01 eV/Å, within any symmetry that it nearly had, and with the electrode's last 3 Å held where that potential left it. The DFT runs have no spin. It wasn't searched for unstable modes, and nothing tests whether the two would react.", "film": {"bulk_lattice_lengths_A": [8.062, 8.062, 8.062], "atoms": 77, "thickness_between_outer_atoms_A": 22.6, "plane_at_the_interface_before_relaxing": "2 O and 1 Al"}, "electrode": {"bulk_lattice_lengths_A": [2.979, 2.979, 2.979], "atoms": 32, "thickness_between_outer_atoms_A": 10.8, "plane_at_the_interface_before_relaxing": "4 Ru", "strain_in_the_plane": "−4.3% and −4.3%"}, "shortest_distance_across": "1.97 Å, from the electrode's Ru to the film's O"}, "definitions": "The permittivity is along the film's normal. For a film of thickness t, 1/C per area is t/(ε ε₀) plus this one interface's inverse capacitance, and a capacitor's other interface adds its own. t counts from where the film would begin if all its atoms had the density of its middle, and each Å by which that plane is moved into the film adds 11.29/ε m²/F. A negative value only means that the film acts thinner than t. The added oxide thickness is the same quantity in Å of SiO₂. The electrode's imperfect screening is included. A small part of that, the Fermi level's rise within its bands, was worked out from its levels outside the program. Here t counts from 1.54 Å above the electrode's highest atom. Our DFT code's own output counts t from the input's dielectric_boundary, midway between the two sides, and lacks that small part, so it prints another value.", "with_relaxed_ions": {"method": "r²SCAN+rVV10, on 5×5 k-points with 0.15 eV of Gaussian smearing. A charged sheet over the film draws in 3×10¹² electrons per cm², and the values come from a straight line through the potential's change in the film. The ions relax in its field, at 0 K, with the film free along its normal and in shear but clamped in its plane. Constant forces cancel those that the first relaxation left.", "program": "Our DFT code (PAW, 500 eV)", "known_error": "The permittivity was a median of 4% from measurements at room temperature, on 39 crystals, but four of the five measured above 30 came out 18 to 110% too high. The inverse capacitance failed its check, and in trials on about 40 stacks a thicker film, a tighter relaxation or an electrode's finer k-mesh moved it by up to 0.8 m²/F, but for one that then fell into another structure.", "warnings": ["Some of these results are doubtful; see the notes after them."], "errors_from_the_lines_bend_and_any_leak_alone": {"permittivity": 0.1, "inverse_capacitance_m2_per_F": 0.2}, "static_permittivity": 7.96, "inverse_interface_capacitance_m2_per_F": -0.7, "added_oxide_thickness_A": -0.2, "notes_on_the_results": {"warnings": ["The gate stack's results may be inaccurate because the permittivity varies by 1.4% near the middle of the film. Use a thicker film of one material."]}}, "with_frozen_ions": {"method": "r²SCAN+rVV10, on 5×5 k-points with 0.15 eV of Gaussian smearing. A charged sheet over the film draws in 3×10¹² electrons per cm², and the values come from a straight line through the potential's change in the film. The ions are frozen.", "program": "Our DFT code (PAW, 500 eV)", "known_error": "The permittivity was 5% too high on average, against 36 measured crystals. This inverse capacitance wasn't compared with measurements. A k-mesh twice as fine moved it by up to 0.3 m²/F on ten electrodes. VASP repeated it within 0.5 on five of the six stacks that had a value in both codes.", "errors_from_the_lines_bend_and_any_leak_alone": {"permittivity": 0.005, "inverse_capacitance_m2_per_F": 0.07}, "electronic_permittivity": 2.94, "inverse_interface_capacitance_m2_per_F": 0.1, "added_oxide_thickness_A": 0.0}, "bulk_crystal": {"method": "The dielectric response of the film's bulk crystal in r²SCAN+rVV10, along the film's normal, at 0 K and in a fixed cell", "program": "our DFT code", "known_error": "Against measurements, the electronic value was 5% too high on average (41 crystals). The static one was a median of 5% off (43), but up to 60% too high where a mode is soft, and over three times too high in rutile.", "pressure_at_this_lattice_GPa": 0.7, "static_permittivity": 7.88, "electronic_permittivity": 2.94}, "structure": {"about": "As relaxed above. The first 77 atoms are the film's.", "cell_in_the_plane_A": [[5.7, 0.0], [0.0, 5.7]], "symbols": "O Al O Mg O O Al Al O O Mg O O Al Al O O Mg O O Al Al O O Mg O O Al Al O O Mg O O Al Al O O Mg O O Al Al O O Mg O O Al Al O O Mg O O Al Al O O Mg O O Al Al O O Mg O O Al Al O O Mg O Al O Al Ru Al Ru Al Ru Al Ru Al Ru Al Ru Al Ru Al Ru Al Ru Al Ru Al Ru Al Ru Al Ru Al Ru Al Ru Al Ru", "positions_A": "4.03 0.40 40.96; 2.71 1.15 40.33; 1.14 1.78 40.40; 5.50 0.27 39.80; 2.66 3.99 38.71; 2.84 1.54 38.58; 1.23 2.78 38.67; 4.09 2.92 38.34; 5.46 1.60 38.33; 5.53 4.15 38.59; 2.76 5.57 37.55; 4.31 2.94 36.53; 1.13 2.88 36.66; -0.08 4.32 36.52; 5.58 1.45 36.49; 1.18 5.72 36.42; 4.32 5.71 36.39; 2.68 2.86 35.49; -0.10 1.29 34.60; -0.08 4.45 34.59; 4.17 0.01 34.49; 1.32 0.02 34.48; 2.74 4.44 34.37; 2.74 1.28 34.38; -0.12 2.87 33.48; 1.47 0.02 32.57; 4.02 0.01 32.58; 2.74 1.44 32.47; 2.74 4.29 32.46; 4.01 2.87 32.36; 1.47 2.86 32.36; 5.59 0.02 31.46; 2.74 4.14 30.56; 2.74 1.59 30.56; 1.31 2.86 30.45; 4.17 2.87 30.45; -0.11 1.59 30.34; 5.59 4.14 30.34; 2.74 0.01 29.44; 4.32 2.86 28.54; 1.16 2.86 28.54; -0.11 4.29 28.43; -0.11 1.44 28.43; 1.16 0.01 28.32; 4.32 0.01 28.32; 2.74 2.86 27.42; 5.59 1.29 26.52; 5.59 4.44 26.52; 4.16 0.01 26.41; 1.31 0.01 26.41; 2.74 4.44 26.30; 2.74 1.28 26.30; 5.59 2.86 25.40; 1.46 0.01 24.49; 4.01 0.01 24.49; 2.74 1.44 24.39; 2.74 4.29 24.39; 4.01 2.86 24.28; 1.47 2.86 24.28; -0.12 0.01 23.36; 2.74 4.14 22.48; 2.74 1.59 22.48; 1.32 2.86 22.37; 4.16 2.86 22.38; 5.60 1.61 22.26; 5.60 4.12 22.26; 2.80 0.01 21.35; 4.28 2.86 20.43; 1.17 2.86 20.46; 5.54 4.28 20.35; 5.54 1.44 20.35; 1.23 5.71 20.19; 4.41 5.71 20.34; 2.72 2.86 19.27; 0.05 4.28 18.41; 1.12 0.01 18.40; 0.05 1.44 18.41; 0.53 0.01 6.00; 4.81 1.43 7.40; 0.53 0.01 8.95; 4.80 1.44 10.51; 0.54 0.01 12.00; 4.84 1.40 13.61; 0.55 0.01 15.32; 4.65 1.50 16.78; 3.38 0.01 6.00; 1.96 1.43 7.40; 3.38 0.01 8.95; 1.97 1.44 10.51; 3.38 0.01 12.06; 1.91 1.41 13.60; 3.39 0.01 15.09; 2.21 1.58 16.71; 0.53 2.86 6.00; 4.81 4.28 7.40; 0.53 2.86 8.95; 4.80 4.28 10.51; 0.53 2.86 12.04; 4.84 4.32 13.61; 0.50 2.86 15.17; 4.65 4.21 16.78; 3.38 2.86 6.00; 1.96 4.28 7.40; 3.38 2.86 8.95; 1.97 4.28 10.51; 3.38 2.86 12.09; 1.91 4.30 13.60; 3.41 2.86 14.93; 2.20 4.13 16.70"}, "notes_on_the_results": {"warnings": ["At the interface, 1 O of the film's atoms lost at least half of their bonds within it."]}, "run_times": ["structure search with the learned potential PET-MAD and D3 (109 atoms): 347 s on 16 vCPUs (AMD EPYC).", "r²SCAN+rVV10 relaxation of the stack in our DFT code (109 atoms): 315 s on 16 vCPUs (AMD EPYC).", "r²SCAN+rVV10 gating of the stack with frozen ions in our DFT code (109 atoms): 474 s on 16 vCPUs (AMD EPYC).", "r²SCAN+rVV10 gating of the stack with relaxed ions in our DFT code (109 atoms): 1,280 s on 32 vCPUs (AMD EPYC).", "r²SCAN+rVV10 dielectric response of the bulk crystal in our DFT code (14 atoms): 46 s on 16 vCPUs (AMD EPYC)."]}